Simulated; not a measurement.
{"formula": "HfFeSb", "space_group": "P-62m", "property": "magnetic ground state among collinear orders", "method": {"name": "r²SCAN", "program": "dft", "known_error": "On metals of V to Ni other than oxides and halides in our tests, it told rightly whether a magnet has a net moment or is an antiferromagnet in 82 of 96, made strong magnets' net moments 14% too large on average, and gave moments to 13 of 22 that have no magnetic order. Its competing phases and elements may have used any of our builds. Put on one zero, their energies agreed within 0.13 meV per atom in nine of ten, but about one magnetic run in fifty ended in another state."}, "notes": ["The moments are spins alone, and a site's is that within a sphere whose radius is about 0.4 of its atom's shortest bond.", "The values with spin–orbit coupling rest on a further run, with no atom moved and the spins started along c. All the others leave it out.", "r²SCAN puts the magnetic metals Cr, Fe and Co too low in energy beside many of their compounds, so one that has been made can seem unstable, most of all where that element is among its competing phases.", "Plain r²SCAN's moments in the antiferromagnetic metals that we tested were about right where the measured ones are large, but 1 to 2 μB too high where those are about 2 μB or less. Plain r²SCAN also gives moments, small or large, to many metals that have no magnetic order."], "caution": "Some of these results are doubtful; see the notes after them.", "values": {"magnetic_order": "antiferromagnetic", "kind_of_order_is_decided_in_this_method": true, "net_moment_μB_per_formula_unit": 0.0, "site_moments_μB": {"Hf": [0.09, -0.09, 0.0], "Fe": [2.4, -2.4, 2.34, -2.34]}, "with_spin_orbit": {"sizes_of_spin_moments_μB": {"Fe": 2.37}}, "without_it_on_the_same_k_points": {"sizes_of_spin_moments_μB": {"Fe": 2.37}}, "list_of_orders": [{"order": "the ground state's order (spins opposed in none of the Fe–Fe pairs at 3.03 Å, none at 3.91 Å, 2/3 at 4.60 Å and 2/3 at 6.97 Å)", "energy_meV_per_magnetic_atom": -129}, {"order": "spins opposed in none of the Fe–Fe pairs at 3.03 Å, all at 3.91 Å, none at 4.60 Å and none at 6.97 Å", "energy_meV_per_magnetic_atom": -114}, {"order": "spins opposed in 2/3 of the Fe–Fe pairs at 3.03 Å, none at 3.91 Å, 2/3 at 4.60 Å and none at 6.97 Å", "energy_meV_per_magnetic_atom": -107}, {"order": "spins opposed in 2/3 of the Fe–Fe pairs at 3.03 Å, all at 3.91 Å, 2/3 at 4.60 Å and none at 6.97 Å", "energy_meV_per_magnetic_atom": -86}, {"order": "parallel spins", "energy_meV_per_magnetic_atom": 0}]}, "structure": {"cell": {"a": 7.003, "c": 3.849}, "sites": [["Hf", "3f", 0.4079, 0, 0], ["Fe", "3g", 0.7431, 0, 0.5], ["Sb", "1a", 0, 0, 0], ["Sb", "2d", "1/3", "2/3", 0.5]], "relaxed_in": "r²SCAN", "starting_structure": "a guess, made by putting other elements into a known structure and scaling its cell"}, "ground_state": {"method": "r²SCAN", "program": "dft", "energy_above_hull_meV_per_atom": 153}, "notes_on_the_results": {"notes": ["By their coarse meshes of k-points, the list's energies can be several meV off.", "Another structure of this formula, one from OQMD in space group F-43m, lies 71 meV per atom below the crystal.", "Spins are parallel out to 3.85 Å, and opposed in 2/3 of the Fe–Fe pairs at 4.58 Å and in none at 4.95 Å. The spins form (100) layers 1.6 to 2.9 Å apart, three up and three down.", "This is the lowest state found from 18 collinear starts. The list's distances and energies, per Fe, are from rougher runs with fewer k-points, on one structure close to the final one. With the two compared states relaxed and with the full k-points, this state lies 111 meV per Fe below parallel spins. The list leaves out further states, from −76 up.", "By our own fit to the orders' energies, the couplings compete. So a non-collinear order, which this search leaves out, is likely to be lower.", "In its magnetic order, a distortion strains the crystal by up to 0.3% and shifts atoms by up to 0.05 Å, which is averaged out in the structure that is given."]}}